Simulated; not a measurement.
{"formula": "BaNi2", "space_group": "P2_1/m", "property": "one free layer's structure and bands, and the energy to peel it off the crystal", "method": {"name": "r²SCAN+rVV10", "program": "dft", "known_error": "Layers with moments or a Hubbard U are all but untested against measurement, and in our tests of r²SCAN+rVV10 on others its exfoliation energies lay within the wide scatter of measurements for three crystals and 35% under the one measurement for a fourth, and of gapless layers only graphene has been compared, whose work function it put 0.3 eV too low."}, "notes": ["The layer's values leave out spin–orbit coupling.", "The free layer keeps the order of spins that it has within the crystal, and no other was tried.", "r²SCAN can give a metal moments that the real one lacks, so the layer's may be false, and so may the bands that it has with them.", "The layer was relaxed with about 14 Å of vacuum between its images, keeping its symmetry, and wasn't tested for distortions or unstable vibrations. Its cell is converged to about 0.3% by its stress, with any steps made between relaxations in fixed cells.", "The space group and the ground state are the bulk crystal's, as are the sizes of the errors in the later notes, though their warnings about the method hold for the layer too.", "The remaining notes are on the crystal's structure and ground state.", "r²SCAN+rVV10 can give a metal moments that are too large, or that the real one lacks, and can choose the wrong order."], "caution": "Some of these results are doubtful; see the notes after them.", "values": {"exfoliation_energy_meV_per_Å2": 32.6, "exfoliation_energy_meV_per_atom": 101, "layer_band_gap_eV": 0.0, "layer_states_at_fermi_level_per_eV_per_atom": 0.99, "layer_work_function_eV": 2.54, "layer_magnetic_order": "ferromagnetic", "layer_net_moment_μB_per_formula_unit": 0.94, "layer_thickness_between_outermost_nuclei_Å": 4.73, "layer_strain_when_freed_percent": {"least": 0.1, "greatest": 0.4}, "layer_spacing_in_the_crystal_Å": 8.9, "shortest_contact_between_layers_Å": 5.05}, "structure": {"free_layer": {"layer_group_in_its_standard_setting": "p2_1/m11", "cell": {"a": 4.086, "b": 4.577, "gamma": 90.0}, "columns": ["element", "x", "y", "height_Å", "moment_within_its_sphere_μB"], "atoms": [["Ba", 0.25, 0.7678, -2.366, 0.0], ["Ba", 0.75, 0.2322, 2.366, 0.0], ["Ni", 0.75, 0.1247, -0.421, 0.42], ["Ni", 0.25, 0.372, -0.004, 0.46], ["Ni", 0.75, 0.628, 0.004, 0.46], ["Ni", 0.25, 0.8753, 0.421, 0.42]], "relaxed_in": "r²SCAN+rVV10"}, "bulk_crystal": {"cell": {"a": 4.57, "b": 4.069, "c": 8.897, "beta": 90.74}, "sites": [["Ba", "2e", 0.2399, 0.25, 0.2727], ["Ni", "2e", 0.1227, 0.25, 0.9537], ["Ni", "2e", 0.6277, 0.25, -0.0004]], "relaxed_in": "r²SCAN+rVV10", "starting_structure": "a calculated one from the Alexandria database"}}, "ground_state": {"method": "r²SCAN+rVV10", "program": "dft", "energy_above_hull_meV_per_atom": 86, "magnetic_order": "ferromagnetic"}, "notes_on_the_results": {"notes": ["Those differ slightly, which adds to the error of any difference between the runs, and can by itself fail a check.", "The shortest contact between the crystal's layers is Ba–Ba, which may be partly a chemical bond, unlike those in the van der Waals crystals of our tests.", "The remaining notes are on the crystal's structure and ground state.", "Learned potentials relaxed some other structures of this formula and put them higher, and DFT didn't calculate them, so one may still be lower."]}, "run_times": {"this_property": ["r²SCAN+rVV10 single point, 3 runs (6 atoms, 1,344 k-points, spin-polarised): 37 to 51 s each on 16 vCPUs (AMD EPYC), summing to 2.1 min.", "r²SCAN+rVV10 single point, 2 runs (6 atoms, 168 k-points, spin-polarised, cell with vacuum): 55 to 57 s each on 16 vCPUs (AMD EPYC).", "r²SCAN+rVV10 relaxation in a fixed cell, 4 runs (6 atoms, 168 k-points, spin-polarised, cell with vacuum): from 1.9 min to 6.1 min (both of those: 4 steps) on 16 vCPUs (AMD EPYC), summing to 15 min.", "r²SCAN+rVV10 relaxation in a fixed cell, with its SCF unconverged (6 atoms, 168 k-points, spin-polarised, cell with vacuum): 3.4 min on 16 vCPUs (AMD EPYC).", "r²SCAN+rVV10 single point with band energies (6 atoms, 168 k-points, bands at 183 k-points, spin-polarised, cell with vacuum): 66 s on 16 vCPUs (AMD EPYC).", "Together these used 6.2 vCPU-hours."]}}